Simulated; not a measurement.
{"formula": "K4MgBr6", "space_group": "R-3c", "property": "electric field gradients and quadrupole couplings", "method": {"name": "r²SCAN+rVV10", "program": "dft", "known_error": "In our tests on 74 crystals, 83 quadrupole couplings of various elements lay typically 10% from the measured ones, and within 25% four times in five, though small ones can be far off."}, "notes": ["The gradients are for atoms at rest. Vzz is the tensor's principal value of largest size. A coupling is the size of eQVzz/h, for the isotope's tabulated quadrupole moment Q (Stone, IAEA, INDC(NDS)-0833, 2021). A site's number counts its element's sites in the structure's order.", "The remaining notes are on the crystal's structure and ground state.", "The gap of a halide in r²SCAN+rVV10 is typically 25 to 35% too narrow, by our tests."], "structure": {"cell": {"a": 12.495, "c": 15.454}, "sites": [["K", "6a", 0, 0, 0.25], ["K", "18e", 0.3777, 0, 0.25], ["Mg", "6b", 0, 0, 0], ["Br", "36f", 0.032, 0.1904, 0.3992]], "relaxed_in": "r²SCAN+rVV10", "starting_structure": "a calculated one from the Alexandria database"}, "values": {"sites": {"K1": {"Vzz_1e21_V_per_m2": -1.9, "asymmetry": 0.0, "isotope": "39K", "quadrupole_coupling_size_MHz": 2.76, "highest_NQR_line_MHz": 1.38}, "K2": {"Vzz_1e21_V_per_m2": -1.04, "asymmetry": 0.01, "isotope": "39K", "quadrupole_coupling_size_MHz": 1.51, "highest_NQR_line_MHz": 0.757}, "Mg": {"Vzz_1e21_V_per_m2": -0.024, "asymmetry": 0.0, "isotope": "25Mg", "quadrupole_coupling_size_MHz": 0.115, "highest_NQR_line_MHz": 0.034}, "Br": {"Vzz_1e21_V_per_m2": 9.02, "asymmetry": 0.3, "Vzz_axis": "towards a neighbouring Mg", "isotope": "79Br", "quadrupole_coupling_size_MHz": 67.3, "highest_NQR_line_MHz": 34.2}}}, "ground_state": {"method": "r²SCAN+rVV10", "program": "dft", "energy_above_hull_meV_per_atom": 0, "magnetic_order": "none"}, "notes_on_the_results": {"notes": ["By Löwdin's projections, Br's p orbital along the axis of Vzz holds 1.88 electrons, and the two across it 1.94 each on average. These counts move charge from anions to cations, so they compare only between sites with like neighbours, and to about 0.03 electron. In our tests an imbalance of under 0.2 electron followed the gradient poorly."]}, "run_times": {"this_property": ["r²SCAN+rVV10 single point with electric field gradients (22 atoms, 54 k-points): 10 s on 16 vCPUs (Intel Xeon).", "r²SCAN+rVV10 single point (22 atoms, 54 k-points): 24 s on 16 vCPUs (Intel Xeon).", "Together these used 9.1 vCPU-minutes."]}}